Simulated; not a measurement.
{"formula": "Sr2GaAlSe5", "space_group": "Cmc2_1", "property": "point defect", "of": {"defect": "Al on Ga's site"}, "method": {"name": "HSE06 supercell at one k-point, with the atoms held where r²SCAN+rVV10 left them after a search in PBEsol, and corrected for its size", "program": "VASP 6.6.1, with our DFT code for the band gap and the permittivities, and pydefect 0.10.1 for the correction", "known_error": "This sort of defect wasn't checked systematically, but donors' levels deeper than 0.1 eV were 0.3 eV from measured ones on average, and anion vacancies' 0.5 eV; it binds localised holes less deeply than our study in r²SCAN, by up to 2 eV in the widest gaps."}, "notes": ["Charges from +2 to −2 were calculated, in a supercell of 54 atoms whose images lie 11.0 Å apart. There, at one mean-value k-point, away from Γ, VASP relaxed 16 defect structures with PBEsol, and then, with r²SCAN+rVV10, the best at each charge that the defect held. A relaxation stops, often at its first step in the second functional, once it is predicted to gain under 4 meV more in the first or 8 meV in the second, and that gain is counted. One that runs out of steps may have up to 50 meV left. The size correction (after Kumagai and Oba) uses a static permittivity of 12.5 to 16.3 by axis.", "An electron that might trap itself beside it wasn't sought. Only the nearest neighbours are listed, so longer bonds may be left out.", "The remaining notes are on the crystal's structure and ground state.", "The gap in r²SCAN+rVV10 is typically 20 to 30% too narrow, by our tests."], "structure": {"cell": {"a": 3.889, "b": 18.713, "c": 12.404}, "sites": [["Sr", "4a", 0, 0.1156, 0], ["Sr", "4a", 0, 0.1231, 0.3794], ["Ga", "4a", 0, 0.4371, 0.2329], ["Al", "4a", 0, 0.2265, 0.6575], ["Se", "4a", 0, 0.0429, 0.6222], ["Se", "4a", 0, 0.2835, 0.0216], ["Se", "4a", 0, 0.3114, 0.2926], ["Se", "4a", 0, 0.3525, 0.687], ["Se", "4a", 0, 0.4956, 0.4007]], "relaxed_in": "r²SCAN+rVV10", "starting_structure": "a calculated one from the Alexandria database"}, "values": {"host_band_gap_eV": 2.27, "stable_charges": [0], "transition_levels": []}, "ground_state": {"method": "r²SCAN+rVV10", "program": "our DFT code", "energy_above_hull_meV_per_atom": 67, "magnetic_order": "none"}, "notes_on_the_results": {"notes": ["VASP then ran HSE06 on two of the defect's structures and on the perfect cell, with the atoms held. Those are the states that were stable in r²SCAN or might become so, and the hybrid hasn't tested any other charge. The valence-band top is the perfect cell's highest level, moved by r²SCAN's step from its k-point to the true top, and the gap of 2.3 eV is HSE06's by our DFT code.", "The defect is neutral at every Fermi level, with no level found in the gap. No positive state was found to be stable in the gap (though the crossing (+1/0) lies only 0.04 eV inside the valence band). No negative state was found to be stable in the gap.", "Counting from the valence-band top, the study from r²SCAN+rVV10's energies, in the same gap, has (+1/0) at 0.13 eV. That study's energy at a charge of +1 isn't plain r²SCAN's, whose self-interaction tends to spread a carrier. The trapped hole's energy is taken from its orbital, as calculated in the same structure without that carrier.", "At a charge of 0, it has 4 Se at 2.33 to 2.43 Å, where Ga had 4 Se at 2.35 to 2.46 Å."]}, "run_times": {"this_property": ["Our DFT code, r²SCAN single point, 2 runs (18 atoms): 13 s (20 k-points) and 39 s (80 k-points) on 4 vCPUs (AMD EPYC).", "Our DFT code, r²SCAN single point with band energies (18 atoms, 20 k-points, bands at 48 k-points): 17 s on 16 vCPUs (AMD EPYC).", "Our DFT code, r²SCAN single point with band energies, 2 runs (18 atoms): 20 s (20 k-points, bands at 8 k-points) and 31 s (81 k-points, bands at 4 k-points) on 4 vCPUs (AMD EPYC).", "Our DFT code, HSE06 single point with band energies (18 atoms, 20 k-points, bands at 1 k-point): 3.3 min on 16 vCPUs (AMD EPYC).", "Our DFT code, r²SCAN DFPT Γ-point phonons, permittivity and Born charges with their ground state (18 atoms, 40 k-points, further k-points of its own for the field's response): 2.8 min on 16 vCPUs (AMD EPYC).", "pydefect, finite-size charge corrections, 18 runs: 2 to 5 s each on 4 vCPUs, summing to 55 s.", "Its runs, timed or not, include those on the perfect crystal, and the semilocal search for the defect's structures."]}}